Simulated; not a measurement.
{"material": "Hf0.5Zr0.5O2 with Sr on 3.12% of the cation sites and compensating vacancies on 1.56% of the O sites, stress-free", "wanted": "its permittivity, stiffness and piezoelectric constants", "series": ["Fluorite oxides with 1 Sr on cation sites and 1 anion vacancy, in a cell of 32 formula units, stress-free: the host changes", "Hf0.5Zr0.5O2 with 1 X on cation sites and 1 anion vacancy, in a cell of 32 formula units, stress-free: the element X changes", "Hf0.5Zr0.5O2 with n Sr on cation sites and n anion vacancies, in a cell of 32 formula units, stress-free: the number n changes"], "method": "Plane-wave PAW DFT in our DFT code, at 0 K, in a neutral periodic cell of 32 formula units, Zr16Hf15SrO63, with a smooth cutoff centred at 570 eV (510 in HSE06). Structures were searched with the learned potential PET-MAD, and relaxed on the forces of r²SCAN+rVV10. The cations are in one fixed quasi-random arrangement. Vacancies and guest anions are on the lowest sites that a search of each stress-free phase found. The search for the tetragonal phase leans against forms in which Hf and Zr lose their eighth bond, so such a form can lie lower. The cell's edges are relaxed and its angles held, but for the monoclinic one. Values in r²SCAN, PBEsol, LDA and HSE06 are each relaxed again in that functional, on its own lattice. Gaps are between the last filled and the first empty level on four k-points that include Γ, after a search for lower electronic states. Optical permittivities and Born charges are by perturbation theory, on k-points that our DFT code refines. The ions' harmonic response, the stiffness and the Berry phases are by finite differences on the k-point (¼, ¼, ¼), and in HSE06 on those four points.", "definitions": "Permittivities are relative and at fixed strain, stiffnesses are at fixed field, and piezoelectric constants are the proper ones. All are those of one domain, with no part from moving walls, hopping defects or a change of phase. Axes 1, 2 and 3 are x, y and z, which lie along or near each cell's a, b and c. In the polar phase a is the long axis, and c points along the polarisation as counted from the fluorite structure. The tetragonal phase has a cell like the fluorite's, and its fourfold axis is that of its largest shift, which is usually a. d33f is along c, with the plane across it clamped. A mean is a third of the trace. The effective polar frequency is that at which one vibration with all the Born charges' strength would give the ions' part of the permittivity. The shifts are means along axis 3, for a field or a strain along it, and linearity is tested only there. Coordinations are Hoppe's effective ones.", "known_errors": ["Mean errors of r²SCAN+rVV10 against measurements at room temperature, with marks that were set beforehand: monoclinic and polar fluorites' static permittivity, 17% on 4 values (mark 25%); bulk yttria-stabilised zirconia's static permittivity, 21% on 4 values (mark 20%) and 44% on 1 change with doping, which misses; doped tetragonal and cubic films' static permittivity, 41% on 6 values (mark 25%), which misses; yttria-stabilised zirconia's optical permittivity, 9% on 1 value (mark 10%).", "For HfO2 and its alloys alone, the sizes were off by these amounts: static permittivity −31 to +145% (8 values).", "For ZrO2 and its alloys alone, the sizes were off by these amounts: static permittivity −11 to +27% (6 values); optical permittivity +9% (1 value).", "Laboratories differ by up to about half on these permittivities. Stiffnesses, piezoelectric constants, strained films and uncompensated vacancies weren't checked against measurements.", "Against denser k-meshes, in one or two doped cells, the semilocal permittivities, stiffnesses and e33 moved by 0.2% at most, and the shears' e by under 2%, but the one k-point splits tetragonal HfO2's two equal principal values by up to 6%.", "In 16 polar cells VASP, along our DFT code's patterns of shifts, differed on average by 2.9% in the ions' part of ε33, 3.7% in e33 and 0.6% in C33.", "In 3 doped hafnias, the standard deviation between two or three quasi-random arrangements was 0 to 2% in the monoclinic phase's mean static permittivity, 1 to 5% in the polar one's, 18 to 39% in the tetragonal one's and 7 to 43% in e33.", "In 5 doped zirconias, the standard deviation between two or three quasi-random arrangements was 0 to 1% in the monoclinic phase's mean static permittivity, 1 to 10% in the polar one's, 2 to 7% in the tetragonal one's and 3 to 32% in e33."], "doubts": ["Some of these results are doubtful; see the notes after them."], "phases": {"polar orthorhombic (Pca2₁)": {"mean_static_permittivity": {"r²SCAN+rVV10": 23.1, "r²SCAN": 23.9, "PBEsol": 24.5, "LDA": 23.0, "HSE06": 23.0}, "static_permittivity_11_22_33": {"r²SCAN+rVV10": [20.3, 24.3, 24.8], "r²SCAN": [20.8, 25.3, 25.6], "PBEsol": [21.5, 26.2, 25.7], "LDA": [20.3, 24.6, 24.2], "HSE06": [20.1, 24.2, 24.7]}, "mean_optical_permittivity": {"r²SCAN+rVV10": 4.84, "r²SCAN": 4.82, "PBEsol": 5.27, "LDA": 5.27, "HSE06": 4.5}, "e33_C_per_m2": {"r²SCAN+rVV10": -1.49, "r²SCAN": -1.32, "PBEsol": -1.39, "LDA": -1.6, "HSE06": -1.27}, "e31_C_per_m2": {"r²SCAN+rVV10": -1.45, "r²SCAN": -1.71, "PBEsol": -1.38, "LDA": -1.05, "HSE06": -1.76}, "e32_C_per_m2": {"r²SCAN+rVV10": -1.73, "r²SCAN": -1.71, "PBEsol": -1.64, "LDA": -1.61, "HSE06": -1.63}, "e15_C_per_m2": {"r²SCAN+rVV10": -0.24, "r²SCAN": -0.3, "PBEsol": -0.23, "LDA": -0.15, "HSE06": -0.32}, "e24_C_per_m2": {"r²SCAN+rVV10": 0.61, "r²SCAN": 0.6, "PBEsol": 0.65, "LDA": 0.67, "HSE06": 0.51}, "d33_pm_per_V": {"r²SCAN+rVV10": -2.4, "r²SCAN": -1.7, "PBEsol": -2.3, "LDA": -3.1, "HSE06": -1.5}, "d31_pm_per_V": {"r²SCAN+rVV10": -2.0, "r²SCAN": -3.3, "PBEsol": -1.9, "LDA": -0.4, "HSE06": -3.7}, "d32_pm_per_V": {"r²SCAN+rVV10": -3.1, "r²SCAN": -2.9, "PBEsol": -3.0, "LDA": -3.0, "HSE06": -2.5}, "d15_pm_per_V": {"r²SCAN+rVV10": -2.7, "r²SCAN": -3.7, "PBEsol": -2.9, "LDA": -1.7, "HSE06": -4.0}, "d24_pm_per_V": {"r²SCAN+rVV10": 6.8, "r²SCAN": 6.9, "PBEsol": 7.9, "LDA": 7.7, "HSE06": 5.7}, "d33f_pm_per_V": {"r²SCAN+rVV10": -4.02, "r²SCAN": -3.53, "PBEsol": -3.88, "LDA": -4.33, "HSE06": -3.28}, "C11_C22_C33_GPa": {"r²SCAN+rVV10": [375, 377, 373], "r²SCAN": [353, 377, 376], "PBEsol": [360, 364, 360], "LDA": [395, 380, 372], "HSE06": [349, 389, 388]}, "C23_C13_C12_GPa": {"r²SCAN+rVV10": [123, 114, 145], "r²SCAN": [123, 106, 135], "PBEsol": [122, 114, 143], "LDA": [129, 130, 161], "HSE06": [126, 103, 134]}, "C44_C55_C66_GPa": {"r²SCAN+rVV10": [89, 86, 120], "r²SCAN": [87, 80, 115], "PBEsol": [83, 80, 113], "LDA": [88, 88, 122], "HSE06": [90, 79, 115]}, "Hill_bulk_and_shear_moduli_GPa": {"r²SCAN+rVV10": [209, 107], "r²SCAN": [203, 104], "PBEsol": [204, 101], "LDA": [220, 107], "HSE06": [205, 105]}, "gap_eV": {"r²SCAN+rVV10": 4.05, "r²SCAN": 4.09, "PBEsol": 3.59, "LDA": 3.56, "HSE06": 5.2}, "lattice_constants_A": {"r²SCAN+rVV10": [5.262, 5.046, 5.087], "r²SCAN": [5.278, 5.057, 5.103], "PBEsol": [5.253, 5.04, 5.08], "LDA": [5.207, 5.003, 5.038], "HSE06": [5.267, 5.053, 5.096]}, "what_explains_them_in_r²SCAN+rVV10": {"volume_per_cation_site_A3": 33.77, "density_g_per_cm3": 8.041, "by_element": {"Sr": {"coordination": 6.3, "bond_A": 2.441, "bader_charge_e": 1.59, "mean_born_charge_e": 2.65, "shift_against_O_pm_per_MV_per_cm": 0.81, "shift_against_O_pm_per_percent_of_strain": -2.37}, "Hf": {"coordination": 6.7, "bond_A": 2.129, "bader_charge_e": 2.73, "mean_born_charge_e": 5.23, "shift_against_O_pm_per_MV_per_cm": 0.81, "shift_against_O_pm_per_percent_of_strain": -1.05}, "Zr": {"coordination": 6.6, "bond_A": 2.143, "bader_charge_e": 2.69, "mean_born_charge_e": 5.3, "shift_against_O_pm_per_MV_per_cm": 0.86, "shift_against_O_pm_per_percent_of_strain": -1.12}, "O": {"coordination": 3.4, "bond_A": 2.137, "bader_charge_e": -1.36, "mean_born_charge_e": -2.63}}, "largest_shear_stress_that_the_held_shape_leaves_GPa": 0.2, "anions'_mean_polar_shift_A": 0.281, "vacancies'_and_guest_anions'_sites": [{"what": "anion vacancy", "bonded_sites": ["Hf", "Sr", "Zr"], "nearest_dopant_A": 2.0}], "effective_polar_frequency_per_cm": 303, "ions'_part_of_the_permittivity_33": {"linear": 20.0, "between fields of ±1 MV/cm": 20.0}, "with_the_ions_clamped": {"e33_C_per_m2": 0.59, "C33_GPa": 426}, "ions'_part_of_e33_C_per_m2": {"linear": -2.08, "between strains of ±0.5%": -2.09}}}, "tetragonal (P4₂/nmc)": {"mean_static_permittivity": {"r²SCAN+rVV10": 37.4, "r²SCAN": 32.7, "PBEsol": 66.2, "LDA": 50.4, "HSE06": 31.5}, "static_permittivity's_principal_values": {"r²SCAN+rVV10": [21.5, 43.8, 46.9], "r²SCAN": [21.4, 37.0, 39.7], "PBEsol": [23.3, 70.9, 104.3], "LDA": [22.1, 56.7, 72.5], "HSE06": [21.3, 34.9, 38.4]}, "mean_optical_permittivity": {"r²SCAN+rVV10": 4.86, "r²SCAN": 4.82, "PBEsol": 5.31, "LDA": 5.35, "HSE06": 4.51}, "Hill_bulk_and_shear_moduli_GPa": {"r²SCAN+rVV10": [181, 50]}, "gap_eV": {"r²SCAN+rVV10": 4.52, "r²SCAN": 4.47, "PBEsol": 4.04, "LDA": 3.98, "HSE06": 5.64}, "lattice_constants_A": {"r²SCAN+rVV10": [5.189, 5.087, 5.086], "r²SCAN": [5.214, 5.11, 5.109], "PBEsol": [5.174, 5.081, 5.078], "LDA": [5.109, 5.036, 5.037], "HSE06": [5.202, 5.101, 5.101]}, "share_of_Hf_and_Zr_with_eight_bonds_of_those_that_vacancies_allow": {"r²SCAN+rVV10": 0.59, "r²SCAN": 0.33, "PBEsol": 0.81, "LDA": 1.0, "HSE06": 0.37}, "what_explains_them_in_r²SCAN+rVV10": {"volume_per_cation_site_A3": 33.56, "density_g_per_cm3": 8.09, "by_element": {"Sr": {"coordination": 7.0, "bond_A": 2.471, "bader_charge_e": 1.6, "mean_born_charge_e": 2.61, "shift_against_O_pm_per_MV_per_cm": 1.8}, "Hf": {"coordination": 6.5, "bond_A": 2.124, "bader_charge_e": 2.73, "mean_born_charge_e": 5.24, "shift_against_O_pm_per_MV_per_cm": 1.57}, "Zr": {"coordination": 6.6, "bond_A": 2.146, "bader_charge_e": 2.69, "mean_born_charge_e": 5.38, "shift_against_O_pm_per_MV_per_cm": 1.84}, "O": {"coordination": 3.3, "bond_A": 2.14, "bader_charge_e": -1.36, "mean_born_charge_e": -2.66}}, "largest_shear_stress_that_the_held_shape_leaves_GPa": 0.3, "anions'_mean_tetragonal_shift_along_a_b_c_A": [0.27, 0.01, 0.02], "vacancies'_and_guest_anions'_sites": [{"what": "anion vacancy", "bonded_sites": ["Hf", "Hf", "Sr", "Zr"], "nearest_dopant_A": 2.1}], "effective_polar_frequency_per_cm": 228, "ions'_part_of_the_permittivity_33": {"linear": 40.7, "between fields of ±1 MV/cm": 41.5}}}, "monoclinic (P2₁/c)": {"mean_static_permittivity": {"r²SCAN+rVV10": 18.6, "r²SCAN": 19.1, "PBEsol": 19.6, "LDA": 18.5, "HSE06": 18.3}, "static_permittivity's_principal_values": {"r²SCAN+rVV10": [15.4, 19.7, 20.8], "r²SCAN": [15.9, 20.0, 21.3], "PBEsol": [16.2, 20.5, 22.0], "LDA": [15.3, 19.4, 20.8], "HSE06": [15.6, 19.1, 20.3]}, "mean_optical_permittivity": {"r²SCAN+rVV10": 4.69, "r²SCAN": 4.65, "PBEsol": 5.07, "LDA": 5.08, "HSE06": 4.34}, "Hill_bulk_and_shear_moduli_GPa": {"r²SCAN+rVV10": [175, 93]}, "gap_eV": {"r²SCAN+rVV10": 4.24, "r²SCAN": 4.28, "PBEsol": 3.74, "LDA": 3.69, "HSE06": 5.41}, "lattice_constants_A": {"r²SCAN+rVV10": [5.29, 5.121, 5.22], "r²SCAN": [5.324, 5.145, 5.218], "PBEsol": [5.297, 5.124, 5.207], "LDA": [5.241, 5.079, 5.174], "HSE06": [5.324, 5.15, 5.201]}, "what_explains_them_in_r²SCAN+rVV10": {"angles_deg": [90.0, 90.0, 99.1], "volume_per_cation_site_A3": 34.91, "density_g_per_cm3": 7.779, "by_element": {"Sr": {"coordination": 5.7, "bond_A": 2.395, "bader_charge_e": 1.59, "mean_born_charge_e": 2.67, "shift_against_O_pm_per_MV_per_cm": 0.63}, "Hf": {"coordination": 6.6, "bond_A": 2.124, "bader_charge_e": 2.72, "mean_born_charge_e": 5.16, "shift_against_O_pm_per_MV_per_cm": 0.54}, "Zr": {"coordination": 6.6, "bond_A": 2.139, "bader_charge_e": 2.68, "mean_born_charge_e": 5.23, "shift_against_O_pm_per_MV_per_cm": 0.56}, "O": {"coordination": 3.4, "bond_A": 2.135, "bader_charge_e": -1.35, "mean_born_charge_e": -2.6}}, "largest_shear_stress_that_the_held_shape_leaves_GPa": 0.3, "vacancies'_and_guest_anions'_sites": [{"what": "anion vacancy", "bonded_sites": ["Hf", "Sr", "Zr"], "nearest_dopant_A": 2.1}], "effective_polar_frequency_per_cm": 341, "ions'_part_of_the_permittivity_33": {"linear": 14.9, "between fields of ±1 MV/cm": 14.9}}}}, "changes": {"from": "Hf0.5Zr0.5O2, stress-free", "the polar phase's mean static permittivity": {"r²SCAN+rVV10": 0.2, "r²SCAN": 0.3, "PBEsol": 0.3, "LDA": 0.3, "HSE06": 0.3, "methods_agree_on_the_sign": "too close to tell"}, "the polar phase's e33, in C/m²": {"r²SCAN+rVV10": 0.03, "r²SCAN": 0.05, "PBEsol": 0.05, "LDA": 0.01, "HSE06": 0.08, "methods_agree_on_the_sign": "too close to tell"}, "the polar phase's d33 with its plane clamped, in pm/V": {"r²SCAN+rVV10": -0.14, "r²SCAN": -0.05, "PBEsol": -0.06, "LDA": -0.17, "HSE06": 0.04, "methods_agree_on_the_sign": "too close to tell"}, "the tetragonal phase's mean static permittivity": {"r²SCAN+rVV10": -22.8, "r²SCAN": -44.6, "PBEsol": 2.8, "LDA": 4.2, "HSE06": -31.4, "methods_agree_on_the_sign": "no"}, "the monoclinic phase's mean static permittivity": {"r²SCAN+rVV10": 0.1, "r²SCAN": 0.3, "PBEsol": 0.2, "LDA": 0.0, "HSE06": 0.2, "methods_agree_on_the_sign": "too close to tell"}}, "r²SCAN+rVV10_structure_of_the_polar_phase": {"cell_A": [[10.523, 0.0, 0.0], [0.0, 10.092, 0.0], [0.0, 0.0, 10.174]], "fractional_positions": {"Sr": "0.0000 0.0119 0.0019", "Hf": "0.9816 0.9893 0.5012; 0.0145 0.7578 0.2500; 0.9812 0.4954 0.5026; 0.0147 0.2604 0.7429; 0.7330 0.7588 0.5005; 0.7290 0.2561 0.4991; 0.5175 0.7571 0.7503; 0.5156 0.7582 0.2502; 0.4883 0.4945 0.9986; 0.4828 0.4917 0.4978; 0.5167 0.2581 0.7478; 0.2635 0.9864 0.2538; 0.2347 0.7552 0.0001; 0.2310 0.7582 0.5007; 0.2522 0.2625 0.9878", "Zr": "0.0132 0.7591 0.7533; 0.9849 0.4850 0.9982; 0.0096 0.2658 0.2692; 0.7666 0.9898 0.7486; 0.7653 0.9885 0.2502; 0.7388 0.7607 0.0019; 0.7644 0.4899 0.7510; 0.7640 0.4931 0.2486; 0.7301 0.2560 0.0001; 0.4832 0.9881 0.0001; 0.4821 0.9881 0.5015; 0.5133 0.2571 0.2503; 0.2631 0.9855 0.7542; 0.2657 0.4942 0.7456; 0.2641 0.4923 0.2463; 0.2356 0.2555 0.4977", "O": "0.8643 0.8521 0.8705; 0.8816 0.8529 0.6229; 0.8672 0.8542 0.3783; 0.8759 0.8415 0.1322; 0.9340 0.5847 0.8201; 0.8159 0.5906 0.5699; 0.9326 0.5879 0.3218; 0.8153 0.5823 0.0653; 0.8675 0.3483 0.8744; 0.8815 0.3555 0.6232; 0.8631 0.3558 0.3786; 0.8881 0.3494 0.1270; 0.9270 0.0934 0.7881; 0.8107 0.0847 0.5540; 0.9380 0.0855 0.3103; 0.8033 0.0953 0.0774; 0.6144 0.8934 0.8761; 0.6312 0.8913 0.6247; 0.6143 0.8913 0.3757; 0.6305 0.8942 0.1260; 0.6823 0.6584 0.8184; 0.5658 0.6579 0.5691; 0.6825 0.6593 0.3206; 0.5674 0.6588 0.0729; 0.6150 0.3945 0.8731; 0.6320 0.3924 0.6240; 0.6140 0.3938 0.3751; 0.6335 0.3928 0.1244; 0.6770 0.1576 0.8195; 0.5637 0.1576 0.5713; 0.6800 0.1596 0.3206; 0.5543 0.1607 0.0683; 0.3695 0.8515 0.8765; 0.3807 0.8528 0.6272; 0.3652 0.8515 0.3764; 0.3850 0.8558 0.1262; 0.4342 0.5910 0.8202; 0.3172 0.5903 0.5676; 0.4318 0.5880 0.3167; 0.3168 0.5849 0.0670; 0.3716 0.3580 0.8679; 0.3851 0.3541 0.6201; 0.3632 0.3561 0.3699; 0.3872 0.3570 0.1192; 0.4233 0.0958 0.8255; 0.3133 0.0883 0.5728; 0.4293 0.0882 0.3210; 0.2933 0.0873 0.0718; 0.1274 0.8801 0.8707; 0.1294 0.8955 0.6238; 0.1148 0.8929 0.3775; 0.1426 0.8756 0.1347; 0.1811 0.6515 0.8243; 0.0677 0.6580 0.5730; 0.1832 0.6566 0.3251; 0.0719 0.6431 0.0796; 0.1212 0.3899 0.8745; 0.1336 0.3924 0.6231; 0.1149 0.3993 0.3763; 0.1322 0.3533 0.1215; 0.1689 0.1503 0.8359; 0.0634 0.1634 0.5611; 0.1789 0.1570 0.3173"}}, "notes_on_the_results": {"doubts": ["In r²SCAN+rVV10, r²SCAN and HSE06 the tetragonal cell has distorted with the cell's own period, and only 33 to 59% of the Hf and Zr that could have eight bonds keep them. That can halve its permittivity. The other methods are in a less distorted form.", "The methods disagree widely on the tetragonal phase's mean static permittivity: from 31.5 to 66.2.", "The tetragonal phase's atoms moved further after its cell was relaxed, which leaves a stress of 1.2 GPa in r²SCAN+rVV10."]}, "run_times": ["one phase's search with PET-MAD, and its r²SCAN+rVV10 relaxations in our DFT code, 3 runs (95 atoms): 459 to 1,059 s each on 4 vCPUs (AMD EPYC).", "one phase's search with PET-MAD, and its r²SCAN+rVV10 relaxations in our DFT code, 3 runs (95 atoms): 551 to 1,806 s each on 8 vCPUs (AMD EPYC).", "r²SCAN+rVV10 relaxations and responses to fields and strains, for 3 phases, in our DFT code (95 atoms): 2,513 s on 16 vCPUs (AMD EPYC).", "the phases relaxed again in r²SCAN, in our DFT code, with steps from PET-MAD (95 atoms): 499 s on 4 vCPUs (AMD EPYC).", "r²SCAN relaxations and responses to fields and strains, for 3 phases, in our DFT code (95 atoms): 1,447 s on 16 vCPUs (AMD EPYC).", "the phases relaxed again in PBEsol, in our DFT code, with steps from PET-MAD (95 atoms): 166 s on 4 vCPUs (AMD EPYC).", "PBEsol relaxations and responses to fields and strains, for 3 phases, in our DFT code (95 atoms): 2,003 s on 8 vCPUs (AMD EPYC).", "the phases relaxed again in LDA, in our DFT code, with steps from PET-MAD (95 atoms): 219 s on 4 vCPUs (AMD EPYC).", "LDA relaxations and responses to fields and strains, for 3 phases, in our DFT code (95 atoms): 1,440 s on 8 vCPUs (AMD EPYC).", "HSE06 relaxations and responses to fields and strains, for 3 phases, in our DFT code (95 atoms): 463 s on one H200."]}